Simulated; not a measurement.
{"formula": "C4H3N3O4Zn", "space_group": "Pca2_1", "property": "orbital make-up of the electronic states", "method": {"name": "r²SCAN+rVV10, with Löwdin's projections of the states", "program": "our DFT code", "known_error": "In our tests on 61 crystals, our DFT code and VASP agreed within 0.05 eV on a centre and 1 point on a share nine times in ten, but another choice of orbitals often changes a share by 10 to 60% of itself, and typically moves a centre by 0.1 eV, or by 0.3 for an early metal's d and 0.7 for a metal's p."}, "notes": ["Our DFT code projects the states on free atoms' orbitals, made orthogonal by Löwdin's method, and our own script averages over energy, so counts and shares are approximate.", "A shell's centre is the mean energy of the middle 80% of its filled states, over all its element's atoms, and its marks are the means around their 10% and 90% points. Its count includes its share of the bonds, so a formally empty shell has one too.", "What a shell has below the lowest energy that is counted, as in the 2s bands of N, O and F, is left out, so its count can be short.", "In our tests against measurement (in arXiv:1505.05245 and arXiv:2007.11150), r²SCAN put the d states of Zn and Cd 1.6 to 3.2 eV too high.", "Energies are from the valence-band top, and states are counted down to −12 eV, or −17 for Zn 3d. A shell may have gaps between its marks, so its centre is a mean and needn't be a level. Weight in a distant band can pull a mark far out, and the centre too.", "The shares of the highest filled and the lowest empty state are means over any states that are degenerate with them. Those within 0.3 eV can differ, since a flatter band nearby can outweigh that state.", "The rest of the states lies in shells that aren't named, such as most elements' outer s, or in no orbital, as between the atoms. Most metals' empty p shells aren't projected on, so their neighbours' counts and shares take in part of that weight.", "The remaining notes are on the crystal's structure and ground state.", "The gap in r²SCAN+rVV10 is typically 20 to 30% too narrow, by our tests."], "values": {"filled_shells": {"Zn 3d": {"electrons_per_atom": 9.9, "centre_eV": -4.37, "lower_mark_eV": -5.7, "upper_mark_eV": -2.4}, "C 2p": {"electrons_per_atom": 2.3, "centre_eV": -4.89, "lower_mark_eV": -9.2, "upper_mark_eV": -0.3}, "O 2p": {"electrons_per_atom": 4.6, "centre_eV": -3.36, "lower_mark_eV": -8.0, "upper_mark_eV": -0.9}, "N 2p": {"electrons_per_atom": 3.1, "centre_eV": -5.24, "lower_mark_eV": -9.2, "upper_mark_eV": -1.5}, "H 1s": {"electrons_per_atom": 0.7, "centre_eV": -6.0, "lower_mark_eV": -9.6, "upper_mark_eV": -1.8}}, "shares_within_0.3_eV_of_the_valence_band_top_percent": {"C 2p": 77, "O 2p": 19, "N 2p": 3, "Zn 3d": 1, "the rest": 1}, "shares_within_0.3_eV_of_the_conduction_band_bottom_percent": {"N 2p": 43, "O 2p": 42, "C 2p": 12, "the rest": 3}, "shares_of_the_highest_filled_state_percent": {"C 2p": 77, "O 2p": 19, "N 2p": 3, "Zn 3d": 1, "the rest": 1}, "shares_of_the_lowest_empty_state_percent": {"N 2p": 43, "O 2p": 42, "C 2p": 11, "the rest": 3}}, "structure": {"cell": {"a": 13.982, "b": 4.546, "c": 10.662}, "sites": [["Zn", "4a", 0.1478, 0.215, 0], ["C", "4a", 0.0346, 0.7436, 0.0199], ["C", "4a", 0.1324, 0.9736, 0.7387], ["C", "4a", 0.1813, 0.9691, 0.6253], ["C", "4a", 0.2366, 0.207, 0.2591], ["O", "4a", 0.0209, 0.0171, 0.0191], ["O", "4a", 0.0876, 0.4084, 0.2557], ["O", "4a", 0.1158, 0.6333, 0.9991], ["O", "4a", 0.1766, 0.4648, 0.4224], ["N", "4a", 0.1623, 0.3701, 0.3151], ["N", "4a", 0.1853, 0.1258, 0.823], ["N", "4a", 0.2354, 0.1171, 0.1395], ["H", "4a", 0.0267, 0.4008, 0.5383], ["H", "4a", 0.064, 0.8789, 0.7621], ["H", "4a", 0.1606, 0.8716, 0.5374]], "relaxed_in": "r²SCAN+rVV10", "starting_structure": "a measured one from the Crystallography Open Database"}, "ground_state": {"method": "r²SCAN+rVV10", "program": "our DFT code", "energy_above_hull_meV_per_atom": 388, "magnetic_order": "none"}, "run_times": {"this_property": ["Our DFT code, r²SCAN+rVV10 single point with density of states (60 atoms, 54 k-points, 288-point k-mesh for the density of states): 5.7 min on 16 vCPUs (AMD EPYC)."]}}